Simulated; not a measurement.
{"formula": "Li2AgNpS4", "space_group": "P2/m", "property": "Bader charges", "method": {"name": "r²SCAN, with Bader's analysis of the density", "program": "our DFT code", "known_error": "In our tests on over 100 crystals, our DFT code's and VASP's mean charges of an element differed by 0.01 e in the median, and by about 0.3 e at most, in perchlorates, where our DFT code's match a calculation with all the electrons."}, "notes": ["Sites are numbered by element in the order of the structure's list, and are given only where an element's atoms differ by 0.05 e or more.", "A Bader charge is not an oxidation state: in a salt it's usually smaller, and in an alloy it also counts how the atoms share the space.", "Our own script averages the atoms' charges, and gives any maximum of the density on a bond between two like atoms of a non-metal or metalloid to those atoms.", "Electrons between the atoms, as in an electride, count as an atom's unless the density has a maximum there.", "The values leave out spin–orbit coupling.", "The remaining notes are on the crystal's structure and ground state.", "A partly filled 5f shell has several states in r²SCAN, and a calculation can end in one that is up to 0.1 eV per atom above the lowest, with another gap and another ranking of the magnetic orders.", "The ground state's moments on neptunium are the spins alone, without the orbital moments that spin–orbit coupling brings. The real moments on neptunium, and their order, may be quite different, or they may vanish.", "r²SCAN puts the filled 5f levels of neptunium too high and the empty ones too low, which can close a gap, and then makes its magnetic order unreliable.", "r²SCAN can give a metal moments that are too large, or that the real one lacks, and can choose the wrong order."], "caution": "The crystal's structure or ground state is in some doubt; see the notes after the results.", "values": {"mean_charges_e": {"Li": 0.9, "Ag": 0.53, "Np": 2.02, "S": -1.09}, "charges_of_unlike_sites_e": {"S1": -1.04, "S2": -1.13}, "mean_basin_volumes_Å3": {"Li": 3.8, "Ag": 17.6, "Np": 18.2, "S": 27.5}}, "structure": {"cell": {"a": 6.272, "b": 3.935, "c": 6.514, "beta": 107.56}, "sites": [["Li", "1a", 0, 0, 0], ["Li", "1e", 0.5, 0.5, 0], ["Ag", "1f", 0, 0.5, 0.5], ["Np", "1g", 0.5, 0, 0.5], ["S", "2m", 0.2657, 0, 0.7605], ["S", "2n", 0.2523, 0.5, 0.253]], "relaxed_in": "r²SCAN", "starting_structure": "a calculated one from the Alexandria database"}, "ground_state": {"method": "r²SCAN", "program": "our DFT code", "energy_above_hull_meV_per_atom": 64, "magnetic_order": "ferromagnetic", "kind_of_order_is_decided_in_this_method": false}, "notes_on_the_results": {"notes": ["The remaining notes are on the crystal's structure and ground state.", "The magnetic order is undecided, since the lowest states are too close to rank with confidence."]}, "run_times": {"this_property": ["Our DFT code, r²SCAN single point with Bader charges (8 atoms, 640 k-points, spin-polarised): 79 s on 16 vCPUs (Intel Xeon)."]}}